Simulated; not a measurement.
{"formula": "Mn5Si3O12", "space_group": "I4_1/acd", "property": "relaxed structure and ground state", "method": {"name": "LAK", "program": "VASP 6.6.1", "in_general": "The crystal is relaxed with density functional theory in VASP, a plane-wave PAW code, using LAK, a meta-GGA functional, with spin. DFT starts from a learned potential's guess (PET-MAD or PET-OMat) where that lies near the starting structure, and from the starting structure too where the guess goes far. A few collinear magnetic orders are tried wherever a moment survives, and the relaxation keeps the starting symmetry unless such an order lowers it. All this is at 0 K, for perfectly ordered crystals, without zero-point energy, spin–orbit coupling, a Hubbard U or long-range dispersion forces. VASP gives the energies, forces and stresses, and our own optimiser moves the atoms and the cell, with the stress corrected for the finite cutoff."}, "values": {"volume_Å3_per_atom": 10.53, "density_g_per_cm3": 4.34, "formation_energy_eV_per_atom": -2.495, "band_gap_eV": 1.02, "least_direct_gap_eV": 1.03, "magnetic_order": "ferromagnetic", "net_spin_moment_μB_per_formula_unit": 23.0, "largest_atomic_spin_moment_μB": 4.42}, "structure": {"origin_choice": 2, "cell": {"a": 11.666, "c": 12.385}, "sites": [["Mn", "8b", 0, 0.25, 0.125], ["Mn", "16c", 0, 0, 1], ["Mn", "16e", 0.1216, 0, 0.25], ["Si", "8a", 0, 0.25, 0.375], ["Si", "16e", 0.3757, 0, 0.25], ["O", "32g", 0.0359, 0.0569, 0.6632], ["O", "32g", 0.0495, 0.1536, 0.9595], ["O", "32g", 0.1557, 0.0327, 0.4522]], "relaxed_in": "LAK", "starting_structure": "a measured one from the Crystallography Open Database", "before_relaxation": {"space_group": "Ia-3d", "cell": {"a": 11.801}, "sites": [["Mn", "16a", 0, 0, 0], ["Mn", "24c", 0.125, 0, 0.25], ["Si", "24d", 0.375, 0, 0.25], ["O", "96h", 0.0362, 0.0516, 0.6569]]}}, "measured": ["Measured at 298 K, in space group Ia-3d: a = 11.801 Å (Arlt et al., Physics and Chemistry of Minerals, 1998; COD 9006585). That crystal was made under high pressure. The relaxed volume is 2.6% larger. The relaxed crystal is less symmetric than the measured one: its cell's shape differs by strains of up to 4.0%, and its atoms are displaced by up to 0.10 Å."], "notes_on_the_results": {"notes": ["Relaxed Mn₅Si₃O₁₂: space group I4_1/acd, 80 atoms in the primitive cell, 10.53 Å³ per atom, 4.34 g/cm³", "The crystal began in space group Ia-3d with 80 atoms in the primitive cell, and lost some of that symmetry.", "Neighbours: Mn1 and Mn3 have 8 O at 2.23 to 2.56 Å. Mn2 has 6 O (4 at 1.95 and 2 at 2.17 Å) [MnO₆ octahedron, uneven bonds]. Si1 and Si2 have 4 O at 1.63 to 1.65 Å [SiO₄ tetrahedron, angles 98 to 117°]. O1 has 1 Si at 1.63 Å and 3 Mn (1 at 2.17, 1 at 2.23 and 1 at 2.34 Å). O2 has 1 Si at 1.64 Å and 3 Mn (1 at 1.95 and 2 at 2.41 Å). O3 has 1 Si at 1.65 Å and 3 Mn (1 at 1.95, 1 at 2.26 and 1 at 2.56 Å). The shortest Mn–Si distance is 2.87 Å, Mn–Mn 3.28 Å and Si–Si 3.61 Å.", "Formation energy: −2.495 eV per atom, from antiferromagnetic δ-Mn (space group Im-3m, not its usual form), Si (space group Fd-3m) and O₂ molecules.", "Magnetism: undecided, since a doubled cell would be over our limit of 80 atoms, and so no order that alternates from cell to cell was tried. The results here are for the lowest order that was found without doubling the cell, which is ferromagnetic, with a net moment of 23.00 μB per formula unit (μ₀M = 1.272 T). The moments within atomic spheres, whose radii are about 0.4 of each atom's shortest bond and so grow with it, are Mn2 3.39, Mn1 4.42, Mn3 4.32, O2 0.05, O3 0.04, O1 0.11 μB.", "This is the lowest state found from 22 collinear starts. On one structure close to the final one, rougher runs with fewer k-points give the states these energies in meV per Mn, by the share of pairs that are opposed: parallel, 0; none of Mn2–Mn3 at 3.28 Å and all of Mn1–Mn2 at 3.30 Å, +1.4; half of Mn2–Mn3 at 3.28 Å and none of Mn1–Mn2 at 3.30 Å, +1.9; all of Mn2–Mn3 at 3.28 Å and none of Mn1–Mn2 at 3.30 Å, +6.9. With each relaxed and with the full k-points, the best other state lies 1.8 meV per Mn higher. The list leaves out further states, from +2.1 up.", "The starting symmetry leaves electrons in a partly filled degenerate level, so strains that split it were tried too, and led to this state.", "Parallel spins gain 99 meV per Mn on leaving the crystal's symmetry, under which the electrons share a degenerate level's orbitals equally. That comes from filling some of those orbitals rather than others, together with the distortion, and mostly from the filling if the atoms hardly move.", "Band gap (LAK): 1.02 eV, indirect, from Γ to the zone-boundary point k = (0.5, 0.5, 0). Both edges belong to the majority spin. The least direct gap within one spin is 1.03 eV, at a point near k = (0.25, 0.25, 0). Here k is in the reciprocal axes of the conventional cell."]}, "run_times": {"this_calculation": ["The learned potential PET-OMat, first guess at the structure, which DFT may not use (80 atoms): 8 s on 4 vCPUs (Intel Xeon).", "VASP, LAK single point, 26 runs (80 atoms, spin-polarised): from 20 min (3×3×3 k-mesh, light settings) to 91 min (4×4×4 k-mesh) on 16 vCPUs, summing to 21 h.", "VASP, LAK single point, 3 runs (80 atoms, 3×3×3 k-mesh, spin-polarised): from 42 min to 97 min (light settings) on 32 vCPUs (AMD EPYC), summing to 3.6 h.", "The learned potential PET-OMat, finite-difference Hessian to precondition DFT's relaxation, 6 runs (80 atoms): 13 to 46 s each on 4 vCPUs, summing to 3.3 min.", "VASP, LAK relaxation, 6 runs (80 atoms, spin-polarised): from 58 min (3×3×3 k-mesh, 4 steps) to 5.2 h (3×3×3 k-mesh, 13 steps) on 32 vCPUs, summing to 16 h.", "VASP, LAK single point with band energies (80 atoms, 3×3×3 k-mesh, bands at 34 k-points, spin-polarised): 5.0 h on 32 vCPUs (Intel Xeon).", "Together these used 1101 vCPU-hours."]}}